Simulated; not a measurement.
{"formula": "MnNi4Au", "space_group": "F-43m", "property": "Bader charges", "method": {"name": "r²SCAN, with Bader's analysis of the density", "program": "our DFT code", "known_error": "In our tests on over 100 crystals, our DFT code's and VASP's mean charges of an element differed by 0.01 e in the median, and by about 0.3 e at most, in perchlorates, where our DFT code's match a calculation with all the electrons."}, "notes": ["A Bader charge is not an oxidation state: in a salt it's usually smaller, and in an alloy it also counts how the atoms share the space.", "Our own script averages the atoms' charges, and gives any maximum of the density on a bond between two like atoms of a non-metal or metalloid to those atoms.", "Electrons between the atoms, as in an electride, count as an atom's unless the density has a maximum there.", "The values leave out spin–orbit coupling.", "The remaining notes are on the crystal's structure and ground state.", "r²SCAN can give a metal moments that are too large, or that the real one lacks, and can choose the wrong order."], "structure": {"cell": {"a": 6.66}, "sites": [["Mn", "4a", 0, 0, 0], ["Ni", "16e", 0.6249, 0.6249, 0.6249], ["Au", "4c", 0.25, 0.25, 0.25]], "relaxed_in": "r²SCAN", "starting_structure": "a calculated one from the Alexandria database"}, "values": {"mean_charges_e": {"Mn": 0.93, "Ni": -0.09, "Au": -0.56}, "mean_basin_volumes_Å3": {"Mn": 10.9, "Ni": 11.2, "Au": 18.3}}, "ground_state": {"method": "r²SCAN", "program": "our DFT code", "energy_above_hull_meV_per_atom": 87, "magnetic_order": "ferromagnetic"}, "run_times": {"this_property": ["Our DFT code, r²SCAN single point with Bader charges (6 atoms, 11×11×11 k-mesh, spin-polarised): 52 s on 4 vCPUs (AMD EPYC)."]}}